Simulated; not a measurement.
{"material": "amorphous Zr₀.₉Y₀.₁O₁.₉₅ on Si", "family": "amorphous insulators on silicon, germanium and other cubic channels", "design": {"channel": "Si", "host": "Zr", "guest": "Y", "share": 0.1, "nitrogen": 0}, "what": "one cell of amorphous Zr₀.₉Y₀.₁O₁.₉₅", "formula": "Y4Zr31O68", "method": "Quenched from the melt with the learned potential PET-MAD, which also gave the vibrations, and relaxed with its cell in r²SCAN (our DFT code). The gap with vibrations is from one snapshot, so its difference from the gap at rest is noisy. A gap is at Γ. It passes over one filled level for every 20 anions, and up to as many empty ones that are spread over fewer than ten atoms. The optical permittivity is from r²SCAN in VASP.", "check_against_measurements": {"summary": "This method failed its check, against internal photoemission from one group on 12 channels and photoemission from seven groups on silicon. Between channels, a change in the insulator's conduction edge over the channel's valence edge was 0.68 eV off (root mean square), where 0.5 was allowed and predicting no change gives 0.70. A change of insulator was 0.69 eV off for electrons, against 0.64, and 0.87 for holes, against 0.92. Without silica, both were about twice as far off as predicting no change. Against internal photoemission, the conduction edges of insulators other than silica lay 0.5 eV too low on silicon, on average, and 0.5 eV too high on germanium. Barriers for holes were 0.7 eV too high on average, and Al₂O₃'s and HfO₂'s on silicon 0.9 to 2.3 eV too high. Nine of the alloy channels weren't compared, SiGe among them. The channel's gap, which the barrier for electrons subtracts, is unchecked, as are the density, the permittivity and the bonds.", "properties": {}}, "caveats": ["By our own rule, a cell is partly crystallised if its cations' strongest Bragg peak is over half a perfect crystal's. Glassy ones have 0.15 to 0.4 of it, and some lie between.", "The hybrid's gaps of these glasses can miss those of real films by about 2 eV either way. Silica's is 9.9 eV against a measured 8.9 (Afanas'ev and Stesmans, 2000)."], "quench_ps": 14.1, "partly_crystallised": false, "density_g_cm3": 5.409, "optical_permittivity_zz": 4.509, "gap_ev": {"r2scan": 4.256, "hse06": 5.336, "dielectric_dependent_pbe0": 5.835, "dielectric_dependent_pbe0_with_vibrations": 5.462}, "cations": {"Y": {"anions_around": 7.5, "median_bond_angstrom": 2.355}, "Zr": {"anions_around": 6.548, "median_bond_angstrom": 2.126}}, "largest_force_left_ev_angstrom": 0.048, "structure_from_learned_potential": {"lattice_angstrom": [[10.945, 0.0, 0.0], [0.0, 10.945, 0.0], [0.0, 0.0, 10.945]], "sites_fractional": [["Y", 0.4164, 0.1604, 0.4926], ["Zr", 0.5826, 0.1701, 0.1936], ["O", 0.05, 0.3467, 0.656], ["O", 0.8104, 0.7715, 0.2741], ["O", 0.0183, 0.4457, 0.206], ["O", 0.0635, 0.8394, 0.6076], ["O", 0.585, 0.8364, 0.6554], ["Zr", 0.1741, 0.0891, 0.9589], ["O", 0.3166, 0.1651, 0.8743], ["O", 0.0316, 0.6972, 0.3049], ["Y", 0.6777, 0.6306, 0.1392], ["O", 0.6965, 0.4657, 0.5461], ["Zr", 0.965, 0.1992, 0.7393], ["O", 0.3411, 0.2954, 0.6612], ["Zr", 0.5308, 0.5611, 0.8661], ["Zr", 0.6197, 0.6438, 0.5709], ["Zr", 0.4315, 0.9099, 0.7179], ["O", 0.5057, 0.5508, 0.2067], ["O", 0.7958, 0.9261, 0.467], ["O", 0.9255, 0.4314, 0.9505], ["Zr", 0.0804, 0.2701, 0.4886], ["O", 0.1631, 0.4718, 0.9547], ["Zr", 0.9567, 0.7687, 0.1449], ["O", 0.9258, 0.6303, 0.7792], ["O", 0.595, 0.1051, 0.5748], ["Zr", 0.6742, 0.8914, 0.3201], ["O", 0.7239, 0.046, 0.2016], ["O", 0.5373, 0.0246, 0.8313], ["O", 0.505, 0.0519, 0.328], ["O", 0.0283, 0.1416, 0.0763], ["O", 0.6179, 0.7167, 0.9556], ["Y", 0.3958, 0.6857, 0.3243], ["O", 0.0985, 0.2549, 0.8775], ["Zr", 0.0233, 0.5937, 0.9304], ["O", 0.2388, 0.0902, 0.3758], ["Zr", 0.2738, 0.7501, 0.9878], ["Zr", 0.0752, 0.0584, 0.2563], ["O", 0.42, 0.8236, 0.8812], ["O", 0.5881, 0.8227, 0.1713], ["O", 0.8084, 0.1236, 0.6703], ["O", 0.801, 0.6829, 0.5326], ["Zr", 0.347, 0.438, 0.1039], ["Zr", 0.0398, 0.8687, 0.797], ["O", 0.2391, 0.505, 0.7003], ["O", 0.2631, 0.543, 0.23], ["O", 0.6111, 0.2962, 0.7803], ["Zr", 0.3557, 0.9725, 0.2406], ["O", 0.2274, 0.3711, 0.4427], ["O", 0.2152, 0.0248, 0.1378], ["O", 0.5089, 0.3316, 0.493], ["O", 0.8467, 0.2752, 0.4926], ["O", 0.6843, 0.6247, 0.7552], ["Zr", 0.0443, 0.3341, 0.0637], ["O", 0.8408, 0.874, 0.7399], ["Zr", 0.1951, 0.9534, 0.5162], ["Zr", 0.3667, 0.4535, 0.5618], ["O", 0.6784, 0.2679, 0.3209], ["O", 0.1134, 0.6945, 0.0705], ["O", 0.4932, 0.5565, 0.4493], ["Zr", 0.501, 0.199, 0.8843], ["O", 0.4698, 0.0446, 0.0872], ["O", 0.6338, 0.2128, 0.0149], ["Zr", 0.7851, 0.7453, 0.8624], ["O", 0.9508, 0.9504, 0.1546], ["O", 0.8545, 0.6486, 0.0408], ["O", 0.007, 0.2118, 0.3196], ["O", 0.2966, 0.8107, 0.6298], ["O", 0.8512, 0.1758, 0.9004], ["Zr", 0.8407, 0.0788, 0.0557], ["Zr", 0.5572, 0.899, 0.9993], ["Zr", 0.7236, 0.9723, 0.6269], ["O", 0.4112, 0.3809, 0.9147], ["O", 0.1537, 0.7031, 0.8235], ["O", 0.8265, 0.351, 0.7375], ["O", 0.0371, 0.0449, 0.8274], ["O", 0.2281, 0.2973, 0.0993], ["O", 0.0476, 0.9307, 0.3874], ["O", 0.7366, 0.9295, 0.9715], ["O", 0.7424, 0.4928, 0.2785], ["O", 0.3064, 0.8637, 0.3829], ["O", 0.9832, 0.4318, 0.4283], ["Zr", 0.6955, 0.2756, 0.5979], ["Zr", 0.2466, 0.3509, 0.8144], ["Y", 0.89, 0.5015, 0.611], ["Zr", 0.9357, 0.7776, 0.4512], ["O", 0.575, 0.7727, 0.417], ["O", 0.4657, 0.3196, 0.2119], ["O", 0.0795, 0.1131, 0.5875], ["O", 0.8468, 0.2727, 0.1244], ["O", 0.4742, 0.56, 0.6853], ["O", 0.197, 0.9116, 0.9127], ["Zr", 0.8583, 0.3441, 0.3051], ["Zr", 0.182, 0.6677, 0.6349], ["O", 0.3848, 0.6002, 0.9826], ["O", 0.9556, 0.8092, 0.9425], ["Zr", 0.1181, 0.5357, 0.3522], ["O", 0.266, 0.6066, 0.4729], ["Zr", 0.7632, 0.3408, 0.9177], ["Zr", 0.5759, 0.4285, 0.3363], ["O", 0.038, 0.6272, 0.5261], ["O", 0.3347, 0.0346, 0.6178], ["O", 0.3515, 0.8116, 0.1431], ["O", 0.649, 0.4776, 0.9797]]}, "structure_after_r2scan": {"lattice_angstrom": [[10.976, 0.099, -0.184], [0.099, 11.11, -0.003], [-0.184, -0.003, 10.758]], "sites_fractional": [["Y", 0.4164, 0.164, 0.4864], ["Zr", 0.5751, 0.171, 0.183], ["O", 0.0759, 0.3332, 0.6638], ["O", 0.8098, 0.7814, 0.2718], ["O", 0.0088, 0.4507, 0.2051], ["O", 0.0623, 0.8387, 0.6037], ["O", 0.5836, 0.8465, 0.6529], ["Zr", 0.1703, 0.0848, 0.9564], ["O", 0.3032, 0.165, 0.8712], ["O", 0.0277, 0.7023, 0.3054], ["Y", 0.6801, 0.6364, 0.1496], ["O", 0.6948, 0.4732, 0.5547], ["Zr", 0.9658, 0.1987, 0.7368], ["O", 0.3816, 0.2982, 0.6958], ["Zr", 0.534, 0.5796, 0.871], ["Zr", 0.6221, 0.6471, 0.5689], ["Zr", 0.4287, 0.9103, 0.7172], ["O", 0.509, 0.5484, 0.2065], ["O", 0.7877, 0.9255, 0.4711], ["O", 0.9227, 0.4343, 0.9538], ["Zr", 0.1033, 0.2624, 0.4884], ["O", 0.161, 0.4665, 0.9539], ["Zr", 0.9557, 0.7756, 0.1416], ["O", 0.9191, 0.6272, 0.7796], ["O", 0.5928, 0.1141, 0.5876], ["Zr", 0.6656, 0.8981, 0.3199], ["O", 0.7166, 0.046, 0.194], ["O", 0.5223, 0.0298, 0.8345], ["O", 0.5074, 0.0471, 0.3319], ["O", 0.0255, 0.1415, 0.076], ["O", 0.6224, 0.7235, 0.9625], ["Y", 0.3921, 0.6791, 0.3242], ["O", 0.0895, 0.2529, 0.8856], ["Zr", 0.0188, 0.5914, 0.933], ["O", 0.2382, 0.0824, 0.3703], ["Zr", 0.2716, 0.7471, 0.9853], ["Zr", 0.0743, 0.058, 0.2528], ["O", 0.4233, 0.8186, 0.8817], ["O", 0.5828, 0.8263, 0.1705], ["O", 0.8159, 0.1274, 0.6528], ["O", 0.802, 0.6803, 0.5283], ["Zr", 0.3459, 0.4324, 0.106], ["Zr", 0.0381, 0.8672, 0.7931], ["O", 0.2441, 0.4982, 0.6991], ["O", 0.2606, 0.5408, 0.2321], ["O", 0.6211, 0.3116, 0.7775], ["Zr", 0.3555, 0.9652, 0.2413], ["O", 0.27, 0.3235, 0.4681], ["O", 0.211, 0.0153, 0.1343], ["O", 0.5226, 0.3287, 0.4966], ["O", 0.8458, 0.3018, 0.4926], ["O", 0.6802, 0.6387, 0.7568], ["Zr", 0.0423, 0.331, 0.0662], ["O", 0.842, 0.8746, 0.7368], ["Zr", 0.1946, 0.9489, 0.513], ["Zr", 0.3824, 0.4492, 0.5716], ["O", 0.6834, 0.2692, 0.307], ["O", 0.1133, 0.6939, 0.0723], ["O", 0.4928, 0.552, 0.4515], ["Zr", 0.4858, 0.2149, 0.852], ["O", 0.4617, 0.0384, 0.0925], ["O", 0.6195, 0.2159, 0.0062], ["Zr", 0.7845, 0.7507, 0.8645], ["O", 0.9472, 0.9541, 0.1463], ["O", 0.8527, 0.6541, 0.0425], ["O", 0.0106, 0.2121, 0.3204], ["O", 0.2928, 0.8088, 0.6314], ["O", 0.8419, 0.1746, 0.8933], ["Zr", 0.8352, 0.0806, 0.0503], ["Zr", 0.556, 0.9057, 0.9964], ["Zr", 0.7208, 0.9791, 0.6313], ["O", 0.4016, 0.3699, 0.9308], ["O", 0.1493, 0.697, 0.8214], ["O", 0.8393, 0.351, 0.7376], ["O", 0.0293, 0.042, 0.8281], ["O", 0.2222, 0.3005, 0.1153], ["O", 0.0439, 0.9307, 0.3821], ["O", 0.7348, 0.9309, 0.9636], ["O", 0.7472, 0.4951, 0.289], ["O", 0.3051, 0.8568, 0.3845], ["O", 0.0134, 0.4229, 0.4336], ["Zr", 0.6962, 0.2811, 0.6015], ["Zr", 0.2326, 0.3499, 0.8151], ["Y", 0.8939, 0.4966, 0.6025], ["Zr", 0.93, 0.7812, 0.4533], ["O", 0.5754, 0.767, 0.4105], ["O", 0.4616, 0.3183, 0.2207], ["O", 0.0819, 0.1083, 0.5834], ["O", 0.8444, 0.2749, 0.1174], ["O", 0.4735, 0.5702, 0.6883], ["O", 0.2, 0.9093, 0.9018], ["Zr", 0.863, 0.3451, 0.3048], ["Zr", 0.1857, 0.6622, 0.6333], ["O", 0.3818, 0.5992, 0.9806], ["O", 0.958, 0.8072, 0.9406], ["Zr", 0.1116, 0.5452, 0.3422], ["O", 0.2641, 0.5888, 0.4732], ["Zr", 0.7614, 0.3424, 0.9204], ["Zr", 0.5814, 0.4265, 0.3374], ["O", 0.0364, 0.6284, 0.526], ["O", 0.3359, 0.0346, 0.6098], ["O", 0.3461, 0.8051, 0.1468], ["O", 0.6503, 0.4839, 0.9797]]}, "run_times": ["r²SCAN and HSE06 on the channel's crystal in our DFT code (8 atoms): 26 s on 16 vCPUs (Intel Xeon).", "melt, quench and vibrations of the glass with PET-MAD, 6 runs (103 atoms): 875 to 2,463 s each on 4 vCPUs (AMD EPYC, Intel Xeon).", "r²SCAN relaxation of the glass in our DFT code, 6 runs (103 atoms): 186 to 377 s each on 16 vCPUs (AMD EPYC).", "levels of the glass in our DFT code, once with HSE06 and twice with dielectric-dependent PBE0, 6 runs (103 atoms): 260 to 349 s each on 16 vCPUs (AMD EPYC, Intel Xeon).", "melt and quench of the insulator on the channel with PET-MAD, 10 runs (216 atoms): 528 to 1,448 s each on 16 vCPUs (AMD EPYC, Intel Xeon).", "r²SCAN relaxation of the stack in our DFT code, 10 runs (216 atoms): 92 to 184 s each on 16 vCPUs (AMD EPYC, Intel Xeon)."]}